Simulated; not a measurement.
{"material": "amorphous SiO₂/largely crystalline HfO₂ with an oxide layer of 50% Pb and 50% Sr", "family": "dipole layers between amorphous silica and largely crystalline hafnia", "design": {"dopant": "Sr", "codopant": "Pb", "share": 50}, "added_cations_1e14_per_cm2": {"Pb": 3.63, "Sr": 3.63}, "method": "Learned potentials made this structure. NEP89 quenched the two films, and PET-MAD relaxed them, and then, with every mass set to 25 u, melted the middle of the stack at 5000 K, held it at 3200 K for 4.5 ps, cooled it to 1400 K in 9 ps and then to 100 K, and relaxed it. r²SCAN at 500 eV (PAW, Γ point, dipole correction) then relaxed it for up to 12 steps, towards 0.12 eV/Å. Atoms tagged 0 stayed where the potentials put them, and those tagged 2 moved as one body. The undoped stacks' and crystalline oxides' values were calculated beforehand in the DFT code, with the same PAW files. A threshold shift is the vacuum step of a blank, which is the same stack with a layer of HfO₂, less this stack's.", "check_against_measurements": "This method missed its check: for six elements, differences between mean shifts were 0.32 V off, where 0.25 was allowed and predicting no change gives 0.44. That supports a large change's direction, and not its size. The other quantities are unchecked. No measured shift was compared for Pb. Measured with Sr alone, in other stacks: the most negative of five caps of unknown dose (Kirsch et al., Applied Physics Letters, 2008), whose shifts were 0.25 to 0.6 V in size (Sivasubramani et al., VLSI Symposium 2007).", "limits": "There is no silicon channel, gate metal or fixed charge, and the layer was put at the interface by hand. The potentials have no explicit long-range electrostatics. PET-MAD's energies favour large dipoles more than r²SCAN's do, so it probably exaggerates differences between layers. The slab's free faces can set its gap. The melt's height is fixed by an assumed volume for each oxide, which the added thickness mostly repeats.", "note": "This is one small glass. Its step scatters from glass to glass by 0.6 to 1.2 V, depending on the layer, so only the mean of many is a prediction. A state's shares are as the DFT code divides it among the atoms, and another division would give other shares.", "zero_of_the_shifts": "The blank only adds HfO₂ to HfO₂, which should shift nothing, yet its vacuum step lies 0.26 ± 0.05 V from that of the stack with no layer, for an unknown cause. So the zero of these shifts is unsure by about that much, and those from the blank were mostly more negative than the measured ones.", "threshold_shift_of_all_cells_V": {"mean": -1.064, "standard_error": 0.081, "cells": 126, "mean_from_the_stack_with_no_layer": -0.791}, "r2SCAN": {"vacuum_step_hafnia_less_silica_eV": 1.398, "slab_gap_eV": 2.912, "highest_filled_state_shares": {"Si": 0.0, "O": 0.95, "Hf": 0.05, "Pb": 0.0, "Sr": 0.0}, "lowest_empty_state_shares": {"Si": 0.25, "O": 0.7, "Hf": 0.0, "Pb": 0.01, "Sr": 0.04}, "threshold_shift_V": -2.791, "largest_force_left_eV_per_angstrom": 0.454, "dopants": {"Pb": {"effective_coordination_number": 3.8, "oxygen_bond_angstrom": 2.341, "share_of_its_oxygens_on_Si": 0.31, "share_of_its_oxygens_on_Hf": 0.69}, "Sr": {"effective_coordination_number": 5.42, "oxygen_bond_angstrom": 2.54, "share_of_its_oxygens_on_Si": 0.48, "share_of_its_oxygens_on_Hf": 0.52}}, "Si_O_Si_bridges": 45, "oxygens_on_one_Si": 6, "O_O_bonds": 0}, "structure_from_the_learned_potentials": {"cell_angstrom": [10.5, 10.5, 29.0], "elements": "Si O O O O O O O O O Si Si O Si O O O O O Si O O Si Si Si O O Si O O O O O Si Si Si Si O O O Si O Si O O Si O Si O O O O O O O Si Si O O Si O Si Si O O Si O O O O O Si Hf Hf O Hf Hf O O O Hf O Hf O O O O O O O O O O O Hf Hf O O O O O O O O O O O Hf O O O Hf O Hf Hf O Hf O O Hf O Hf Hf O O Hf O O Hf O O Hf Hf O Hf O O O Hf O Hf O O Hf O O Pb O O Sr O Pb O Pb Sr O Pb Sr O Sr", "tags": "0100100000001111101000011001101000111101010101101010101100100110000111101112121222122222222111221122211212211212121112121222111221112121111212211111111111111111", "positions_angstrom": [[1.001, 0.464, 6.067], [0.814, 9.313, 9.874], [0.733, 9.462, 5.44], [10.414, 1.648, 5.726], [2.645, 8.659, 11.68], [9.079, 9.995, 8.404], [3.467, 5.588, 7.279], [7.79, 6.24, 5.079], [2.524, 7.428, 5.454], [0.857, 7.606, 7.392], [3.625, 1.691, 6.531], [9.263, 5.832, 5.662], [9.016, 1.664, 12.188], [3.919, 8.34, 12.826], [6.377, 1.427, 12.089], [7.493, 3.883, 12.023], [7.113, 6.522, 11.453], [1.061, 4.887, 7.629], [0.557, 10.399, 12.219], [0.24, 6.236, 8.022], [2.949, 3.075, 7.017], [9.174, 3.035, 7.759], [0.988, 7.881, 5.79], [7.914, 5.154, 11.085], [4.212, 3.616, 10.328], [4.939, 6.402, 5.131], [7.831, 2.153, 5.701], [0.004, 1.36, 11.662], [0.303, 6.44, 9.606], [4.55, 7.909, 7.211], [4.832, 2.281, 9.642], [6.599, 3.22, 7.759], [0.977, 0.293, 7.673], [2.572, 4.368, 7.892], [7.596, 2.265, 11.585], [0.035, 10.486, 8.981], [0.271, 6.167, 11.216], [7.414, 8.907, 10.239], [10.41, 6.859, 5.069], [5.297, 8.284, 11.918], [3.802, 6.824, 6.246], [7.841, 2.318, 9.957], [9.294, 2.764, 6.135], [8.011, 4.827, 9.492], [5.089, 1.95, 5.863], [6.336, 7.813, 10.82], [2.936, 4.128, 9.41], [7.906, 3.385, 8.736], [3.39, 3.281, 11.747], [3.947, 0.714, 7.764], [3.978, 9.558, 13.833], [9.305, 6.053, 7.286], [0.005, 1.226, 10.019], [6.349, 5.993, 7.241], [1.464, 5.182, 11.652], [1.974, 3.813, 12.409], [7.565, 9.588, 8.735], [6.233, 4.165, 5.304], [0.295, 7.658, 11.899], [6.339, 5.727, 5.634], [6.504, 0.295, 8.509], [4.997, 0.767, 9.082], [1.071, 9.032, 11.514], [2.498, 0.951, 5.619], [7.126, 8.416, 7.716], [6.422, 2.822, 6.172], [9.533, 4.225, 5.409], [9.413, 5.452, 11.628], [5.467, 7.329, 9.494], [5.269, 4.696, 10.715], [4.461, 10.191, 10.087], [5.906, 7.376, 7.946], [1.81, 2.659, 19.771], [8.82, 2.738, 19.833], [8.846, 1.404, 18.098], [8.788, 6.994, 23.502], [5.241, 8.088, 19.758], [1.785, 8.249, 21.918], [3.525, 9.337, 20.211], [1.788, 0.274, 22.112], [3.537, 9.661, 22.401], [5.287, 8.249, 21.92], [6.982, 5.446, 18.566], [0.041, 5.845, 23.926], [3.537, 3.038, 23.873], [8.788, 5.522, 22.116], [0.038, 8.284, 23.874], [5.286, 2.998, 21.916], [7.034, 3.037, 23.872], [7.037, 8.287, 23.877], [3.539, 0.598, 23.926], [3.738, 6.868, 13.454], [3.51, 4.158, 20.248], [5.93, 3.06, 14.784], [3.538, 4.41, 22.401], [0.038, 9.659, 22.404], [7.046, 6.926, 20.01], [7.084, 9.443, 20.294], [0.038, 3.036, 23.871], [7.037, 0.597, 23.931], [1.788, 2.999, 21.916], [0.069, 4.125, 20.219], [3.483, 1.906, 16.059], [3.538, 5.847, 23.929], [0.023, 6.881, 19.936], [8.787, 8.249, 21.92], [5.29, 0.273, 22.112], [4.934, 3.162, 16.437], [5.256, 4.065, 18.334], [5.286, 5.524, 22.113], [1.772, 3.999, 18.238], [7.037, 9.66, 22.406], [8.767, 9.398, 18.276], [1.789, 6.994, 23.5], [5.31, 2.71, 19.834], [0.023, 1.569, 20.142], [7.103, 0.149, 18.592], [8.787, 0.273, 22.117], [1.399, 1.428, 18.045], [5.288, 1.744, 23.5], [3.652, 4.833, 16.406], [8.787, 1.745, 23.501], [5.287, 6.994, 23.502], [7.036, 5.848, 23.926], [10.327, 5.146, 16.387], [10.484, 0.104, 18.69], [5.585, 9.382, 18.21], [0.038, 0.597, 23.927], [1.789, 1.746, 23.5], [10.49, 9.391, 20.319], [8.773, 4.086, 18.377], [1.806, 8.028, 19.744], [7.036, 4.41, 22.401], [5.94, 1.688, 17.621], [0.039, 4.41, 22.401], [3.622, 1.688, 19.627], [7.032, 1.587, 20.04], [3.511, 6.872, 20.016], [8.776, 8.001, 19.797], [1.79, 5.524, 22.11], [0.064, 5.383, 18.492], [3.534, 8.288, 23.872], [8.787, 2.999, 21.918], [3.532, 5.429, 18.576], [5.248, 6.584, 18.274], [1.822, 6.528, 18.162], [2.234, 6.126, 15.213], [8.756, 6.64, 18.148], [1.444, 9.264, 18.19], [8.304, 3.054, 16.252], [7.121, 5.106, 16.499], [8.693, 6.579, 15.899], [7.015, 4.153, 20.252], [4.548, 1.235, 13.404], [3.508, 0.069, 17.792], [2.292, 4.15, 13.932], [1.476, 2.815, 16.214], [3.114, 8.703, 9.12], [0.94, 2.564, 12.18], [5.217, 4.88, 13.14]]}, "structure_after_r2SCAN": {"cell_angstrom": [10.5, 10.5, 29.0], "elements": "Si O O O O O O O O O Si Si O Si O O O O O Si O O Si Si Si O O Si O O O O O Si Si Si Si O O O Si O Si O O Si O Si O O O O O O O Si Si O O Si O Si Si O O Si O O O O O Si Hf Hf O Hf Hf O O O Hf O Hf O O O O O O O O O O O Hf Hf O O O O O O O O O O O Hf O O O Hf O Hf Hf O Hf O O Hf O Hf Hf O O Hf O O Hf O O Hf Hf O Hf O O O Hf O Hf O O Hf O O Pb O O Sr O Pb O Pb Sr O Pb Sr O Sr", "tags": "0100100000001111101000011001101000111101010101101010101100100110000111101112121222122222222111221122211212211212121112121222111221112121111212211111111111111111", "positions_angstrom": [[1.001, 0.464, 6.067], [0.814, 9.258, 9.846], [0.733, 9.462, 5.44], [10.414, 1.648, 5.726], [2.573, 8.669, 11.694], [9.079, 9.995, 8.404], [3.467, 5.588, 7.279], [7.79, 6.24, 5.079], [2.524, 7.428, 5.454], [0.857, 7.606, 7.392], [3.625, 1.691, 6.531], [9.263, 5.832, 5.662], [9.181, 1.828, 12.197], [3.858, 8.276, 12.831], [6.644, 1.138, 12.04], [7.445, 3.789, 12.073], [7.012, 6.56, 11.504], [1.061, 4.887, 7.629], [0.474, 10.351, 12.176], [0.24, 6.236, 8.022], [2.949, 3.075, 7.017], [9.174, 3.035, 7.759], [0.988, 7.881, 5.79], [7.615, 5.092, 11.056], [4.375, 3.72, 10.348], [4.939, 6.402, 5.131], [7.831, 2.153, 5.701], [0.072, 1.335, 11.564], [0.193, 6.48, 9.579], [4.55, 7.909, 7.211], [4.831, 2.27, 9.723], [6.599, 3.22, 7.759], [0.977, 0.293, 7.673], [2.572, 4.368, 7.892], [7.682, 2.213, 11.572], [0.042, 10.425, 8.956], [0.073, 6.122, 11.172], [7.4, 8.912, 10.235], [10.41, 6.859, 5.069], [5.231, 8.411, 11.884], [3.802, 6.824, 6.246], [7.882, 2.311, 9.943], [9.294, 2.764, 6.135], [7.946, 4.83, 9.457], [5.089, 1.95, 5.863], [6.296, 7.857, 10.849], [3.112, 4.228, 9.384], [7.906, 3.385, 8.736], [3.531, 3.612, 11.782], [3.947, 0.714, 7.764], [3.898, 9.441, 13.905], [9.305, 6.053, 7.286], [-0.068, 1.163, 9.95], [6.349, 5.993, 7.241], [1.311, 5.134, 11.452], [1.942, 3.817, 12.211], [7.565, 9.588, 8.735], [6.233, 4.165, 5.304], [0.198, 7.611, 11.872], [6.339, 5.727, 5.634], [6.504, 0.295, 8.509], [4.991, 0.775, 9.079], [0.996, 8.974, 11.503], [2.498, 0.951, 5.619], [7.126, 8.416, 7.716], [6.422, 2.822, 6.172], [9.533, 4.225, 5.409], [9.194, 5.445, 11.544], [5.467, 7.337, 9.494], [5.609, 4.661, 10.636], [4.432, 10.199, 10.074], [5.906, 7.376, 7.946], [1.486, 2.141, 18.864], [8.488, 2.258, 18.933], [8.48, 0.914, 17.188], [8.475, 6.49, 22.619], [4.942, 7.614, 18.894], [1.471, 7.744, 21.034], [3.2, 8.858, 19.31], [1.474, -0.23, 21.229], [3.224, 9.156, 21.518], [4.974, 7.744, 21.036], [6.706, 4.988, 17.704], [-0.273, 5.34, 23.042], [3.224, 2.534, 22.99], [8.474, 5.018, 21.233], [-0.276, 7.78, 22.991], [4.972, 2.494, 21.033], [6.72, 2.532, 22.989], [6.723, 7.783, 22.994], [3.225, 0.093, 23.043], [3.687, 6.757, 13.224], [3.193, 3.631, 19.369], [5.494, 2.598, 14.194], [3.224, 3.905, 21.518], [-0.276, 9.155, 21.521], [6.754, 6.417, 19.155], [6.764, 8.94, 19.403], [-0.275, 2.532, 22.987], [6.723, 0.093, 23.048], [1.474, 2.495, 21.033], [-0.261, 3.615, 19.319], [2.907, 1.517, 15.124], [3.225, 5.343, 23.045], [-0.264, 6.393, 19.083], [8.473, 7.745, 21.036], [4.976, -0.231, 21.229], [4.38, 2.607, 15.762], [5.014, 3.571, 17.508], [4.973, 5.019, 21.23], [1.444, 3.494, 17.306], [6.724, 9.155, 21.523], [8.434, 8.889, 17.386], [1.476, 6.49, 22.616], [4.992, 2.181, 18.98], [-0.321, 1.071, 19.242], [6.761, -0.364, 17.716], [8.473, -0.232, 21.234], [1.066, 0.909, 17.167], [4.975, 1.24, 22.617], [3.524, 4.504, 15.652], [8.474, 1.241, 22.618], [4.973, 6.49, 22.619], [6.722, 5.344, 23.043], [10.169, 4.958, 15.575], [10.145, -0.393, 17.796], [5.259, 8.882, 17.326], [-0.275, 0.093, 23.044], [1.475, 1.242, 22.616], [10.183, 8.902, 19.423], [8.469, 3.602, 17.415], [1.52, 7.574, 18.887], [6.722, 3.906, 21.518], [5.493, 1.146, 16.787], [-0.275, 3.906, 21.517], [3.301, 1.207, 18.63], [6.716, 1.08, 19.158], [3.229, 6.389, 19.189], [8.476, 7.52, 18.942], [1.477, 5.02, 21.226], [-0.249, 4.916, 17.678], [3.22, 7.784, 22.988], [8.473, 2.494, 21.034], [3.294, 4.949, 17.782], [4.975, 6.107, 17.433], [1.569, 6.036, 17.348], [1.791, 5.992, 14.916], [8.464, 6.157, 17.328], [1.091, 8.738, 17.276], [7.798, 2.539, 15.335], [6.878, 4.843, 15.491], [8.497, 6.329, 15.099], [6.758, 3.657, 19.357], [4.473, 0.97, 12.763], [3.172, -0.492, 16.73], [1.741, 4.001, 13.757], [0.875, 2.329, 15.364], [3.161, 8.541, 9.271], [1.25, 2.402, 11.753], [5.286, 4.995, 13.556]]}, "run_times": ["melt and quench of 2 cells with the learned potential PET-MAD, 64 runs (160 atoms): 3,573 to 6,079 s each on 4 vCPUs (AMD EPYC, Intel Xeon).", "r²SCAN relaxation, 128 runs (160 atoms): 104 to 586 s each on 16 vCPUs (AMD EPYC, Intel Xeon).", "HSE06 single point, 4 runs (160 atoms): 405 to 635 s each on 16 vCPUs (AMD EPYC)."]}